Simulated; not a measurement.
{"formula": "NaLi2Ru6O12", "space_group": "P-6", "property": "Mössbauer parameters", "of": {"nucleus": "99Ru"}, "method": {"name": "r²SCAN", "program": "dft", "known_error": "In our tests its isomer shifts missed 11 measured ones by 0.06 mm/s on average, of a range of 1.9."}, "notes": ["The parameters are for atoms at rest. Velocities are for the γ ray of 89.4 keV. The coupling is eQVzz, for the excited level's tabulated quadrupole moment Q of +231 mb (Stone, IAEA, INDC(NDS)-0833, 2021). A site's number counts its element's sites in the structure's order.", "The hyperfine field rests on the calculated magnetic order, leaves out its orbital and dipolar parts, which can be as large, and isn't given as a value. In our tests on two oxides, with parallel spins, it was 0.9 and 2.9 times the measured one.", "The isomer shift is against Ru metal, from the density at the nucleus by a straight line that is fitted to the measured shifts of 11 sites. Four of those are complex ions, which we calculated in salts of our own choice. We haven't compared this nucleus's calculated couplings with measured ones.", "The gradients are those of the magnetic state, whose order, uneven filling of the orbitals or slight distortion can give a site a gradient or an asymmetry that the structure's symmetry forbids.", "The gradient at Ru depends on how its open d shell is filled, which spin–orbit coupling, left out here, can change. In our tests on four salts of Fe with nearly degenerate d orbitals, the splittings were mostly 1.6 to 3 times too large.", "Where the asymmetry is near 1, the signs and Vzz's axis say little.", "The remaining notes are on the crystal's structure and ground state.", "Without a U, r²SCAN can turn an insulating oxide or halide with moments into a metal.", "r²SCAN can give a metal moments that are too large, or that the real one lacks, and can choose the wrong order."], "caution": "The crystal's structure or ground state is in some doubt; see the notes after the results.", "structure": {"cell": {"a": 9.425, "c": 2.743}, "sites": [["Na", "1a", 0, 0, 0], ["Li", "1c", "1/3", "2/3", 0], ["Li", "1f", "2/3", "1/3", 0.5], ["Ru", "3j", 0.0151, 0.3535, 0], ["Ru", "3k", 0.3608, 0.346, 0.5], ["O", "3j", 0.1112, 0.8061, 0], ["O", "3j", 0.5463, 0.4122, 0], ["O", "3k", 0.1323, 0.5382, 0.5], ["O", "3k", 0.2804, 0.103, 0.5]], "relaxed_in": "r²SCAN", "starting_structure": "a calculated one from the Materials Project"}, "values": {"sites": {"Ru1": {"isomer_shift_mm_per_s": -0.41, "quadrupole_coupling_mm_per_s": 0.96, "Vzz_1e21_V_per_m2": 12.4, "asymmetry": 0.41, "Vzz_axis": "at right angles to c", "contact_hyperfine_field_T": null}, "Ru2": {"isomer_shift_mm_per_s": -0.45, "quadrupole_coupling_mm_per_s": -0.69, "Vzz_1e21_V_per_m2": -8.95, "asymmetry": 0.82, "Vzz_axis": "at right angles to c (towards a neighbouring O)", "contact_hyperfine_field_T": null}}, "mean_isomer_shift_mm_per_s": -0.43}, "ground_state": {"method": "r²SCAN", "program": "dft", "energy_above_hull_meV_per_atom": 46, "magnetic_order": "ferrimagnetic"}, "notes_on_the_results": {"notes": ["At Ru1 the calculation gives a contact hyperfine field of −14.9 T, counted as positive along the crystal's net spin moment.", "At Ru2 the calculation gives a contact hyperfine field of +9.1 T, counted as positive along the crystal's net spin moment.", "By Löwdin's projections, Ru1's d orbitals hold 6.43 electrons, and dxy + dx²−y² − (dxz + dyz)/2 − dz² is +0.41, with z along the axis of Vzz; Ru2's d orbitals hold 6.47 electrons, and dxy + dx²−y² − (dxz + dyz)/2 − dz² is −0.24, with z along the axis of Vzz. These counts move charge from anions to cations, so they compare only between sites with like neighbours, and to about 0.03 electron. A positive imbalance makes Vzz more positive, but uneven p orbitals, which aren't counted, often outweigh it.", "The remaining notes are on the crystal's structure and ground state.", "The crystal's relaxation moved far from the starting structure.", "The crystal's relaxation began in space group P-3 with 21 atoms in the primitive cell, and didn't keep that symmetry.", "Another structure of this formula, one from the Materials Project in space group P-1, lies 33 meV per atom below the crystal.", "The ground state leaves out spin–orbit coupling, which is strong on Ru, and can change or remove the moments, and with them the order and any gap."]}, "run_times": {"this_property": ["r²SCAN single point with electric field gradients, 2 runs (21 atoms, spin-polarised): 4.4 min (450 k-points) and 9.1 min (1,008 k-points) on 16 vCPUs (AMD EPYC).", "r²SCAN single point (21 atoms, 450 k-points, spin-polarised): 3.5 min on 16 vCPUs (AMD EPYC).", "Together these used 4.5 vCPU-hours."]}}